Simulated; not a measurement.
{"formula": "Y4Ru3Pt", "space_group": "Pmmm", "property": "relaxed structure and formation energy", "method": {"name": "r²SCAN", "program": "dft", "known_error": "On alloys and other crystals with few anions or none in our tests, it missed measured formation enthalpies by 0.05 eV per atom and volumes by 1.5% on average. Its competing phases and elements may have used any of our builds. Put on one zero, their energies agreed within 0.13 meV per atom in nine of ten, but about one magnetic run in fifty ended in another state."}, "notes": ["A learned potential took the relaxation's first steps, and DFT finished it. No distortion of lower symmetry was looked for, except any that an order of spins or orbitals brings, so the crystal may be unstable against one.", "The values with spin–orbit coupling rest on a further run, with no atom moved. All the others leave it out.", "The hull is built from a list of measured and predicted phases of these elements, in the same method. Most of those were relaxed by a learned potential and then loosely by DFT, which in a few left the potential's cell as it was.", "In our tests the cohesive energies of 22 transition metals missed by 0.4 eV per atom on average, and a compound carries its elements' errors in proportion.", "The states at the Fermi level are averaged over about 0.1 eV.", "A label such as Y1 counts that element's sites, in the structure's order.", "The formation energy is relative to hcp Y (ferromagnetic in r²SCAN, unlike the real metal; the moments lower that metal by about 40 meV per Y atom), hcp Ru and fcc Pt.", "Our list of phases has no other structure of this formula, so none was compared."], "structure": {"cell": {"a": 3.438, "b": 4.825, "c": 9.585}, "sites": [["Y", "1a", 0, 0, 0], ["Y", "1c", 0, 0, 0.5], ["Y", "2r", 0, 0.5, 0.244], ["Ru", "1f", 0.5, 0.5, 0], ["Ru", "2s", 0.5, 0, 0.2518], ["Pt", "1h", 0.5, 0.5, 0.5]], "relaxed_in": "r²SCAN", "before_relaxation": {"source": "a guess, made by putting other elements into another crystal's structure, and relaxing or resizing it with learned potentials", "space_group": "Pmmm", "cell": {"a": 3.442, "b": 4.799, "c": 9.586}, "sites": [["Y", "1a", 0, 0, 0], ["Y", "1c", 0, 0, 0.5], ["Y", "2r", 0, 0.5, 0.2437], ["Ru", "1f", 0.5, 0.5, 0], ["Ru", "2s", 0.5, 0, 0.2527], ["Pt", "1h", 0.5, 0.5, 0.5]]}}, "values": {"formation_energy_eV_per_atom": -0.572, "energy_above_hull_meV_per_atom": 15, "cohesive_energy_eV_per_atom": 5.7, "band_gap_eV": 0.0, "states_at_fermi_level_per_eV_per_atom": 0.47, "unenhanced_sommerfeld_coefficient_mJ_per_K2_per_mol_of_atoms": 1.1, "density_g_per_cm3": 8.92, "volume_Å3_per_atom": 19.87, "magnetic_order": "none", "formation_energy_with_spin_orbit_eV_per_atom": -0.563, "band_gap_with_spin_orbit_eV": 0.0, "states_at_fermi_level_with_spin_orbit_per_eV_per_atom": 0.46, "dimensions_of_bonding": 3, "is_polar": false, "nearest_neighbours_Å": {"Y–Ru": 2.9, "Y–Pt": 2.96}, "neighbours": {"Y1": "8 Ru at 2.96 Å and 6 Y (4 at 3.36 and 2 at 3.44 Å)", "Y2": "4 Ru at 2.94 Å, 4 Pt at 2.96 Å and 6 Y at 3.44 Å", "Y3": "6 Ru (2 at 2.90 and 4 at 2.96 Å), 2 Pt at 3.00 Å and 6 Y (2 at 3.36 and 4 at 3.44 Å)", "Ru1": "8 Y (4 at 2.90 and 4 at 2.96 Å) and 6 Ru (4 at 3.41 and 2 at 3.44 Å)", "Ru2": "8 Y (2 at 2.94 and 6 at 2.96 Å), 2 Pt at 3.39 Å and 4 Ru (2 at 3.41 and 2 at 3.44 Å)", "Pt": "8 Y (4 at 2.96 and 4 at 3.00 Å), 4 Ru at 3.39 Å and 2 Pt at 3.44 Å"}, "lowest_mixture_of_other_formulas": [{"formula": "Y2RuPt", "space_group": "P4/mmm", "share_of_atoms": 0.5, "formation_energy_eV_per_atom": -0.85, "structure_is_from": "Alexandria"}, {"formula": "Y3Ru2", "space_group": "I4/mmm", "share_of_atoms": 0.312, "formation_energy_eV_per_atom": -0.331, "structure_is_by_analogy": true}, {"formula": "YRu2", "space_group": "P6_3/mmc", "share_of_atoms": 0.188, "formation_energy_eV_per_atom": -0.314, "structure_is_from": "the Materials Project"}], "energy_above_that_mixture_meV_per_atom": 15}, "notes_on_the_results": {"notes": ["The relaxed crystal is itself among the listed phases, one built by analogy with a form of Ru₃PtGa₄.", "No lower state came from starting with parallel spins."]}, "run_times": {"relaxation_and_ground_state": ["The learned potential PET-MAD, first guess at the structure, which DFT may not use (8 atoms): 14 s on 4 vCPUs (Intel Xeon).", "r²SCAN single point, 5 runs (8 atoms): from 11 s (210 k-points, light settings) to 40 s (560 k-points) on 4 vCPUs (Intel Xeon), summing to 2.0 min.", "r²SCAN relaxation (8 atoms, 240 k-points, 5 steps): 10 s on 16 vCPUs (Intel Xeon).", "r²SCAN single point with band energies (8 atoms, 288 k-points, bands at 255 k-points): 15 s on 16 vCPUs (Intel Xeon).", "r²SCAN single point with density of states (8 atoms, 120 k-points, 960-point k-mesh for the density of states): 27 s on 4 vCPUs (Intel Xeon).", "r²SCAN+SOC single point with density of states (8 atoms, 120 k-points, 960-point k-mesh for the density of states): 25 s on 16 vCPUs (Intel Xeon).", "Together these used 24 vCPU-minutes."]}}